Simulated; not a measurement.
{"formula": "RbAgBiBr6", "space_group": "C2", "property": "altermagnetism and spin splitting", "method": {"name": "r²SCAN+rVV10", "program": "dft", "known_error": "Its classing of a given order agreed with a second analysis for all 137 antiferromagnets in our tests, so it is as sure as the calculated order and structure."}, "notes": ["In the calculated order, spins are opposed in all of the Ag–Ag pairs at 7.15 Å and in none at 7.58 Å. The real crystal's pattern can be another.", "The values leave out spin–orbit coupling.", "The remaining notes are on the crystal's structure and ground state.", "Without a U, the gap in r²SCAN+rVV10 of a compound with moments on an open d shell can be several times too narrow.", "r²SCAN+rVV10 can choose the wrong magnetic order, or give one to a crystal that really has none."], "values": {"is_altermagnet": false, "largest_spin_moment_within_a_sphere_μB": 0.32}, "structure": {"cell": {"a": 7.575, "b": 12.142, "c": 7.152, "beta": 94.93}, "sites": [["Rb", "2a", 0, 0, 0], ["Ag", "2b", 0, 0.3201, 0.5], ["Bi", "2b", 0, 0.6626, 0.5], ["Br", "4c", 0.113, 0.4717, 0.7387], ["Br", "4c", 0.1874, 0.7994, 0.755], ["Br", "4c", 0.184, 0.1715, 0.7003]], "relaxed_in": "r²SCAN+rVV10", "starting_structure": "a calculated one from the Alexandria database"}, "ground_state": {"method": "r²SCAN+rVV10", "program": "dft", "energy_above_hull_meV_per_atom": 61, "magnetic_order": "antiferromagnetic"}, "notes_on_the_results": {"notes": ["It isn't an altermagnet, since a translation takes one spin's atoms to the other's, which makes the two spins' bands the same at every k-point. None of the orders that were searched is one."]}}